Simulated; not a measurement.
{"fragment": "SiHCl2", "formula": "SiHCl2", "covered_by": "O*, 23 in the cell, or 17.0 a nm²", "face": "Mo₃Si(110)", "about": "Part of a network of reactions for the thermal atomic layer deposition of Mo3Si on itself. The slab was cut from the crystal at rev-vdW-DF2's lattice (a = 4.891 Å), and is 6.7 Å thick, with its lowest 44% of atoms held and Si outermost. In rev-vdW-DF2 it had the lowest surface energy of 15 endings of 5 low-index faces that aren't polar, each in its smallest cell, at chemical potentials midway between those of the film's equilibria with its two neighbouring solids. In rev-vdW-DF2's tests of this slab with Cl, CO and an adatom, a finer k-mesh than the energies' moved an energy of adsorption by up to 0.008 eV (0.5%), a wider cell (where the site was the same) by 0.005 eV (0.3%), and more held layers by 0.05 eV (3.1%), where the percentages are of those energies' mean size.", "method": "Plane-wave PAW DFT in our DFT code. rev-vdW-DF2 made the structures and vibrations, from starts that learned potentials proposed, and r²SCAN+rVV10, optB88-vdW and RPBE are single points on those structures. optB88-vdW is close kin to rev-vdW-DF2, so their agreement shows little. RPBE has no dispersion, so it binds large fragments too weakly, to the slab and to each other. A star marks what is adsorbed. Energies are electronic, with no zero-point energy unless they say so. PET-MAD ran with D3 dispersion. The slab is Mo48Si24, with its lowest 32 atoms held, in a cell of 1.35 nm² by 25 Å, with a dipole correction. Its k-mesh is 2×2 shifted for structures and 3×3 shifted for energies, which are extrapolated from a Gaussian smearing of 0.2 eV. Each energy had a search for lower electronic states. rev-vdW-DF2's also tested for a magnet, and the other methods have spin only where it found one. In a bond or a structure the slab's atoms are marked (s) and the layer's (l), and z is from the slab's highest atom under the layer alone. Atoms count as bonded within 1.22 times the sum of their covalent radii plus 0.1 Å, and hollows of different stacking aren't told apart. Wavenumbers are with the slab held still, so by the reduced mass the stretch of a bond to one of its atoms is too low, by up to about half where that atom is much the lighter. The layer is held still too, so the stretch of a heavy atom's bond to one of its light atoms can be several times too low. The layer's copies are spectators, and whatever the equation names is added to them. Every structure has that same count, which stay whole on the slab but are arranged anew, and its energy is taken against the layer alone, as its own search arranged it, which needn't be the lowest way. What is added can squeeze the spectators into the rest of a small cell, which can cost more than on a wide face at this coverage. Only a metal atom that is added, bare or in a complex, may bond to spectators, and not if one of its ligands is their like. Any other bond to one counts as another species, and so as another step. Whether such a layer would form, or last at a process's temperature, isn't tested here.", "the_layer_alone_in_rev-vdW-DF2": {"copies_by_their_bonds": {"O to 2 Mo and 1 Si": 15, "O to 1 Mo and 1 Si": 3, "O to 2 Si": 2, "O to 1 Mo and 2 Si": 1, "O to 4 Mo and 1 Si": 1, "O to 3 Mo and 1 Si": 1}, "copies_under_a_slab_atom": 3, "it_rebuilds_the_face": "It moves atoms of the slab by up to about 1.2 Å."}, "known_errors": ["Against 9 binding energies of H, O and small molecules on Ru, Rh and Ir, derived from measurements, the mean absolute error was 0.33 eV (29% of the mean size) in rev-vdW-DF2, 0.49 (43%) in r²SCAN+rVV10, 0.33 (29%) in optB88-vdW and 0.29 (25%) in RPBE. In rev-vdW-DF2, all of them were too strong. RPBE's error is mostly that of NH₃ and two alkanes, which it binds too weakly or not at all. In rev-vdW-DF2, 7 differences between them of over 0.2 eV (0.61 on average) were 25% off, and 100% had the right sign. So rev-vdW-DF2 missed our pass mark (0.2 eV and 25%, with differences under 50% off and 85% right in sign). Trends between faces are barely tested. No measured case had a halogen, a precursor or a large ligand, or was on Mo or a compound.", "That check is of clean faces. Among spectators only two values were checked, water's binding among O on Ru and CO's barrier to burning among O on Rh (with 0.44 of a layer, against the measured 0.5), and the mean absolute error was 0.18 eV (20% of the mean size) in rev-vdW-DF2, 0.33 (37%) in r²SCAN+rVV10, 0.18 (21%) in optB88-vdW and 0.27 (30%) in RPBE. These are too few for a pass.", "A lower arrangement may exist. A fragment that is no step's reactant has seldom had such a start.", "Of 161 random states and tops on covered faces, a search twice as long from another seed found one lower by over 0.1 eV for 29 (18%), by 1.12 eV at most, and only a higher one for 25. It found one for 1 of the 2 that had none.", "In 14 random cases with no spin in the narrower cells, VASP's r²SCAN+rVV10 gave the saddles' heights over their two ends within 0.008 eV of this program's on average (1.0% of their mean size), and 0.04 eV at worst."], "search": "The learned potential PET-MAD relaxed 120 starts, and then 96 changes to the lowest. Some were set aside, as two spectators came within bonding distance (42 starts); it bonded to a spectator (37 starts); one of the slab's atoms left its site (23 starts). Another learned potential relaxed the lowest again. DFT relaxed 4 of the proposed structures.", "reaction": "2 HCl(g) + SiH4(g) → SiHCl2* + 2.5 H2(g)", "its_energy_eV": {"covered": {"r²SCAN+rVV10": -3.28, "optB88-vdW": -3.66, "RPBE": -2.47, "signs": "agree"}, "clean": {"rev-vdW-DF2": -2.85, "r²SCAN+rVV10": -2.9, "optB88-vdW": -2.84, "RPBE": -2.02}}, "rise_from_the_clean_face_eV": {"r²SCAN+rVV10": -0.38, "optB88-vdW": -0.82, "RPBE": -0.45, "signs": "agree"}, "in_rev-vdW-DF2": {"bonded": "Si to 1 Si", "bonded_on_the_clean_face": "Si to 2 Mo and 2 Si; H to 1 Mo", "bonds_to_the_slab_Å": {"Si2–Si(s)": [2.35]}, "own_bonds_Å": {"Cl1–Si2": 2.04, "Si2–H3": 1.49, "Si2–Cl4": 2.06}, "bader_charge_e": 0.17, "bader_charges_e": {"Cl1": -0.72, "Si2": 2.21, "H3": -0.61, "Cl4": -0.71}, "work_function_eV": {"the_layer_alone": 6.03, "with_it": 5.77}, "wavenumbers_cm-1": "22 34 50 104 114 197 307 511 566 725 750 2180", "to_the_nearest_spectators_Å": ["Cl4–O(l) 3.22", "Si2–O(l) 3.35", "Si2–O(l) 3.37"], "structure_Å": "Cl1 0.00 0.00 3.45; Si2 -1.81 0.04 2.50; H3 -2.69 1.05 3.15; Cl4 -2.74 -1.79 2.62; Si(s) -1.43 0.62 0.25; O(l) -2.33 -2.31 -0.54; O(l) -0.15 1.67 0.08; O(l) -2.77 1.05 -0.57"}, "notes_on_the_results": {"doubts": ["SiHCl2*, with the layer, moves an atom of the slab by about 1.79 Å, so it doesn't simply lie on the face as that was cut."]}, "run_times": ["a search for a fragment's layers with the learned potential PET-MAD (104 atoms): 3,660 s on 16 vCPUs (AMD EPYC).", "anneals by molecular dynamics, and relaxations with a learned potential, and not DFT (95 atoms): 125 s on one shared H100.", "relaxations with a learned potential, and not DFT, 2 runs (95 to 99 atoms): 1 to 3 s each on one shared H100.", "rev-vdW-DF2 relaxation of a slab in our DFT code, 9 runs (95 to 99 atoms): 105 to 299 s each on 16 vCPUs (AMD EPYC, Intel Xeon).", "rev-vdW-DF2 single point on a slab in our DFT code, with a search for lower electronic states, 4 runs (95 to 99 atoms): 63 to 1,166 s each on 16 vCPUs (AMD EPYC, Intel Xeon).", "a search for a fragment's poses with the learned potential PET-MAD (76 atoms): 436 s on 16 vCPUs (AMD EPYC).", "a search for a fragment's poses among spectators with the learned potential PET-MAD (99 atoms): 2,181 s on 16 vCPUs (Intel Xeon).", "r²SCAN+rVV10 single point on a slab in our DFT code, with a search for lower electronic states, 2 runs (95 to 99 atoms): 235 to 768 s each on 16 vCPUs (AMD EPYC, Intel Xeon).", "optB88-vdW single point on a slab in our DFT code, with a search for lower electronic states, 2 runs (95 to 99 atoms): 69 to 117 s each on 16 vCPUs (AMD EPYC, Intel Xeon).", "RPBE single point on a slab in our DFT code, with a search for lower electronic states, 2 runs (95 to 99 atoms): 66 to 74 s each on 16 vCPUs (Intel Xeon).", "rev-vdW-DF2 force constants of an adsorbate by finite differences in our DFT code (99 atoms): 521 s on 16 vCPUs (AMD EPYC)."]}